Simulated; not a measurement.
{"formula": "Sr7Nb6O21", "space_group": "R-3", "property": "Bader charges", "method": {"name": "r²SCAN, with Bader's analysis of the density", "program": "our DFT code", "known_error": "In our tests on over 100 crystals, our DFT code's and VASP's mean charges of an element differed by 0.01 e in the median, and by about 0.3 e at most, in perchlorates, where our DFT code's match a calculation with all the electrons."}, "notes": ["Sites are numbered by element in the order of the structure's list, and are given only where an element's atoms differ by 0.05 e or more.", "A Bader charge is not an oxidation state: in a salt it's usually smaller, and in an alloy it also counts how the atoms share the space.", "Our own script averages the atoms' charges, and gives any maximum of the density on a bond between two like atoms of a non-metal or metalloid to those atoms.", "Electrons between the atoms, as in an electride, count as an atom's unless the density has a maximum there."], "values": {"mean_charges_e": {"Sr": 1.64, "Nb": 2.71, "O": -1.32}, "charges_of_unlike_sites_e": {"Nb1": 2.75, "Nb2": 2.6, "Nb3": 2.78, "O1": -1.34, "O2": -1.34, "O3": -1.27, "O4": -1.35}, "mean_basin_volumes_Å3": {"Sr": 16.2, "Nb": 9.3, "O": 13.5}}, "structure": {"cell": {"a": 5.679, "c": 48.532}, "sites": [["Sr", "3a", 0, 0, 0], ["Sr", "6c", 0, 0, 0.1525], ["Sr", "6c", 0, 0, 0.2327], ["Sr", "6c", 0, 0, 0.3837], ["Nb", "6c", 0, 0, 0.0728], ["Nb", "6c", 0, 0, 0.3095], ["Nb", "6c", 0, 0, 0.457], ["O", "9e", 0.5, 0, 0], ["O", "18f", 0.0048, 0.4623, 0.2398], ["O", "18f", 0.001, 0.4387, 0.1404], ["O", "18f", 0.0054, 0.5244, 0.6196]], "relaxed_in": "r²SCAN", "starting_structure": "a measured one from the Crystallography Open Database"}, "ground_state": {"method": "r²SCAN", "program": "our DFT code", "energy_above_hull_meV_per_atom": 0, "magnetic_order": "none"}, "notes_on_the_results": {"notes": ["The remaining notes are on the crystal's structure and ground state.", "The ground state's Fermi level lies about 0.4 eV above a gap of about 3.0 eV, with 2 electrons between them for every 34 atoms."]}, "run_times": {"this_property": ["Our DFT code, r²SCAN single point with Bader charges (34 atoms, 196 k-points): 21 s on 16 vCPUs (AMD EPYC)."]}}